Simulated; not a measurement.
{"formula": "Nb2Si2O8(SO4)", "space_group": "Cc", "property": "Raman spectrum", "method": {"name": "harmonic modes at Γ, from force constants, Born charges and Raman tensors by perturbation theory in r²SCAN, with Placzek's formula for a powder's areas at 532 nm and 300 K, off resonance", "program": "The DFT code, with our own scripts for the modes, their symmetries and their areas", "known_error": "In our tests on 40 insulators, half of 110 measured Raman lines were met within 1.4%, and nine in ten within 7%; the line of largest area was the one that is measured strongest in 8 of 10 crystals (whose spectra we took from memory), and no efficiency was set against a measured one."}, "notes": ["Strongest means of largest area. Widths aren't calculated, and a narrow line may stand taller.", "Only a few kinds of bond are examined in naming a mode's motion, so it may also stretch others.", "Stability away from Γ wasn't calculated.", "The remaining notes are on the crystal's structure and ground state.", "In a wide-gap oxide of Ti, V, Nb, Ta, Mo or W, the gap in r²SCAN is typically 0 to 15% below the measured edge of absorption, by our tests."], "caution": "Some of these results are doubtful; see the notes after them.", "values": {"lines_allowed_by_symmetry": 99, "strongest_line_cm-1": 1056, "strongest_line_percent_of_area": 19, "strongest_line_efficiency_1e-9_per_cm_per_sr": 110, "total_efficiency_1e-9_per_cm_per_sr": 600, "lines": [{"frequency_cm-1": 47, "symmetry": "A″", "area_percent_of_strongest": null, "kinetic_energy_and_motion": "O 96%"}, {"frequency_cm-1": 48, "symmetry": "A′", "area_percent_of_strongest": null, "kinetic_energy_and_motion": "O 84%"}, {"frequency_cm-1": 58, "symmetry": "A″", "area_percent_of_strongest": "<1", "kinetic_energy_and_motion": "O 87%"}, {"frequency_cm-1": 94, "symmetry": "A″", "area_percent_of_strongest": "<1", "kinetic_energy_and_motion": "O 85%"}, {"frequency_cm-1": 107, "symmetry": "A′", "area_percent_of_strongest": 3, "kinetic_energy_and_motion": "O 84%"}, {"frequency_cm-1": 121, "symmetry": "A′", "area_percent_of_strongest": 16, "kinetic_energy_and_motion": "O 57%, Nb 41%"}, {"frequency_cm-1": 126, "symmetry": "A′", "area_percent_of_strongest": 1, "kinetic_energy_and_motion": "O 85%"}, {"frequency_cm-1": 131, "symmetry": "A″", "area_percent_of_strongest": "<1", "kinetic_energy_and_motion": "O 65%, Nb 15%"}, {"frequency_cm-1": 134, "symmetry": "A″", "area_percent_of_strongest": 1, "kinetic_energy_and_motion": "O 85%"}, {"frequency_cm-1": 135, "symmetry": "A′", "area_percent_of_strongest": 4, "kinetic_energy_and_motion": "O 71%, S 18%; shifts SO₄ groups"}, {"frequency_cm-1": 140, "symmetry": "A′", "area_percent_of_strongest": 2, "kinetic_energy_and_motion": "O 45%, Nb 37%"}, {"frequency_cm-1": 141, "symmetry": "A″", "area_percent_of_strongest": 3, "kinetic_energy_and_motion": "Nb 50%, O 31%"}, {"frequency_cm-1": 152, "symmetry": "A′", "area_percent_of_strongest": 1, "kinetic_energy_and_motion": "O 66%, Nb 20%"}, {"frequency_cm-1": 158, "symmetry": "A″", "area_percent_of_strongest": 2, "kinetic_energy_and_motion": "Nb 45%, O 43%"}, {"frequency_cm-1": 158, "symmetry": "A′", "area_percent_of_strongest": 9, "kinetic_energy_and_motion": "O 60%, Nb 28%"}, {"frequency_cm-1": 167, "symmetry": "A″", "area_percent_of_strongest": "<1", "kinetic_energy_and_motion": "O 48%, Nb 40%"}, {"frequency_cm-1": 168, "symmetry": "A′", "area_percent_of_strongest": 2, "kinetic_energy_and_motion": "Nb 42%, O 39%, Si 18%"}, {"frequency_cm-1": 173, "symmetry": "A″", "area_percent_of_strongest": 1, "kinetic_energy_and_motion": "O 63%, Nb 24%"}, {"frequency_cm-1": 176, "symmetry": "A′", "area_percent_of_strongest": 5, "kinetic_energy_and_motion": "O 75%, Si 18%; shifts SiO₄ groups"}, {"frequency_cm-1": 186, "symmetry": "A″", "area_percent_of_strongest": 3, "kinetic_energy_and_motion": "O 74%"}, {"frequency_cm-1": 197, "symmetry": "A′", "area_percent_of_strongest": 6, "kinetic_energy_and_motion": "O 71%, Nb 16%"}, {"frequency_cm-1": 207, "symmetry": "A″", "area_percent_of_strongest": 2, "kinetic_energy_and_motion": "O 63%, Nb 27%"}, {"frequency_cm-1": 210, "symmetry": "A′", "area_percent_of_strongest": 9, "kinetic_energy_and_motion": "O 85%"}, {"frequency_cm-1": 214, "symmetry": "A″", "area_percent_of_strongest": "<1", "kinetic_energy_and_motion": "O 75%"}, {"frequency_cm-1": 224, "symmetry": "A″", "area_percent_of_strongest": 5, "kinetic_energy_and_motion": "O 74%, Nb 16%"}, {"frequency_cm-1": 231, "symmetry": "A′", "area_percent_of_strongest": 4, "kinetic_energy_and_motion": "O 86%"}, {"frequency_cm-1": 247, "symmetry": "A″", "area_percent_of_strongest": 1, "kinetic_energy_and_motion": "O 72%, Nb 23%"}, {"frequency_cm-1": 255, "symmetry": "A′", "area_percent_of_strongest": 5, "kinetic_energy_and_motion": "O 72%, Nb 23%"}, {"frequency_cm-1": 259, "symmetry": "A″", "area_percent_of_strongest": 5, "kinetic_energy_and_motion": "O 76%, Nb 22%"}, {"frequency_cm-1": 268, "symmetry": "A″", "area_percent_of_strongest": 5, "kinetic_energy_and_motion": "O 83%"}, {"frequency_cm-1": 275, "symmetry": "A′", "area_percent_of_strongest": 5, "kinetic_energy_and_motion": "O 74%, Nb 21%"}, {"frequency_cm-1": 280, "symmetry": "A″", "area_percent_of_strongest": "<1", "kinetic_energy_and_motion": "O 70%, Nb 24%"}, {"frequency_cm-1": 285, "symmetry": "A′", "area_percent_of_strongest": 4, "kinetic_energy_and_motion": "O 75%, Nb 24%"}, {"frequency_cm-1": 289, "symmetry": "A″", "area_percent_of_strongest": 3, "kinetic_energy_and_motion": "O 81%, Nb 16%"}, {"frequency_cm-1": 290, "symmetry": "A′", "area_percent_of_strongest": 5, "kinetic_energy_and_motion": "O 69%, Nb 26%"}, {"frequency_cm-1": 293, "symmetry": "A″", "area_percent_of_strongest": 11, "kinetic_energy_and_motion": "O 64%, Nb 31%"}, {"frequency_cm-1": 294, "symmetry": "A′", "area_percent_of_strongest": 5, "kinetic_energy_and_motion": "O 83%"}, {"frequency_cm-1": 309, "symmetry": "A′", "area_percent_of_strongest": 4, "kinetic_energy_and_motion": "O 78%, Nb 18%"}, {"frequency_cm-1": 310, "symmetry": "A″", "area_percent_of_strongest": 4, "kinetic_energy_and_motion": "O 78%, Nb 16%"}, {"frequency_cm-1": 319, "symmetry": "A′", "area_percent_of_strongest": 4, "kinetic_energy_and_motion": "O 91%; bends SiO₄ groups"}, {"frequency_cm-1": 334, "symmetry": "A″", "area_percent_of_strongest": 7, "kinetic_energy_and_motion": "O 87%"}, {"frequency_cm-1": 342, "symmetry": "A′", "area_percent_of_strongest": 5, "kinetic_energy_and_motion": "O 80%, Nb 17%"}, {"frequency_cm-1": 345, "symmetry": "A″", "area_percent_of_strongest": 3, "kinetic_energy_and_motion": "O 82%"}, {"frequency_cm-1": 353, "symmetry": "A″", "area_percent_of_strongest": 4, "kinetic_energy_and_motion": "O 85%"}, {"frequency_cm-1": 358, "symmetry": "A′", "area_percent_of_strongest": 10, "kinetic_energy_and_motion": "O 85%"}, {"frequency_cm-1": 364, "symmetry": "A′", "area_percent_of_strongest": 20, "kinetic_energy_and_motion": "O 90%; bends SiO₄ groups"}, {"frequency_cm-1": 383, "symmetry": "A′", "area_percent_of_strongest": 14, "kinetic_energy_and_motion": "O 89%; bends SiO₄ groups"}, {"frequency_cm-1": 384, "symmetry": "A″", "area_percent_of_strongest": 4, "kinetic_energy_and_motion": "O 86%; bends SiO₄ groups"}, {"frequency_cm-1": 394, "symmetry": "A″", "area_percent_of_strongest": 3, "kinetic_energy_and_motion": "O 89%"}, {"frequency_cm-1": 404, "symmetry": "A′", "area_percent_of_strongest": 8, "kinetic_energy_and_motion": "O 97%; bends SiO₄ groups"}, {"frequency_cm-1": 411, "symmetry": "A′", "area_percent_of_strongest": 10, "kinetic_energy_and_motion": "O 86%; bends SiO₄ groups"}, {"frequency_cm-1": 421, "symmetry": "A″", "area_percent_of_strongest": "<1", "kinetic_energy_and_motion": "O 94%"}, {"frequency_cm-1": 430, "symmetry": "A″", "area_percent_of_strongest": 3, "kinetic_energy_and_motion": "O 86%; bends SiO₄ groups"}, {"frequency_cm-1": 440, "symmetry": "A′", "area_percent_of_strongest": 3, "kinetic_energy_and_motion": "O 99%; bends SO₄ groups"}, {"frequency_cm-1": 444, "symmetry": "A″", "area_percent_of_strongest": "<1", "kinetic_energy_and_motion": "O 91%; bends SO₄ groups"}, {"frequency_cm-1": 448, "symmetry": "A′", "area_percent_of_strongest": 1, "kinetic_energy_and_motion": "O 98%; bends SO₄ groups"}, {"frequency_cm-1": 454, "symmetry": "A″", "area_percent_of_strongest": 2, "kinetic_energy_and_motion": "O 93%; bends SO₄ groups"}, {"frequency_cm-1": 516, "symmetry": "A′", "area_percent_of_strongest": 4, "kinetic_energy_and_motion": "Si 58%, O 40%; bends SiO₄ groups"}, {"frequency_cm-1": 539, "symmetry": "A″", "area_percent_of_strongest": 5, "kinetic_energy_and_motion": "Si 59%, O 39%; bends SiO₄ groups"}, {"frequency_cm-1": 542, "symmetry": "A″", "area_percent_of_strongest": 2, "kinetic_energy_and_motion": "Si 56%, O 42%; bends SiO₄ groups"}, {"frequency_cm-1": 564, "symmetry": "A′", "area_percent_of_strongest": 5, "kinetic_energy_and_motion": "Si 48%, O 32%, Nb 20%"}, {"frequency_cm-1": 573, "symmetry": "A″", "area_percent_of_strongest": 1, "kinetic_energy_and_motion": "O 43%, Si 32%, Nb 17%"}, {"frequency_cm-1": 574, "symmetry": "A′", "area_percent_of_strongest": "<1", "kinetic_energy_and_motion": "O 56%, S 24%, Si 16%; bends SO₄ groups"}, {"frequency_cm-1": 580, "symmetry": "A″", "area_percent_of_strongest": "<1", "kinetic_energy_and_motion": "O 45%, Si 39%"}, {"frequency_cm-1": 586, "symmetry": "A′", "area_percent_of_strongest": 1, "kinetic_energy_and_motion": "Si 44%, O 40%; bends SiO₄ groups"}, {"frequency_cm-1": 591, "symmetry": "A′", "area_percent_of_strongest": 1, "kinetic_energy_and_motion": "O 49%, Si 41%; bends SiO₄ groups"}, {"frequency_cm-1": 596, "symmetry": "A″", "area_percent_of_strongest": "<1", "kinetic_energy_and_motion": "O 48%, Si 30%"}, {"frequency_cm-1": 603, "symmetry": "A″", "area_percent_of_strongest": "<1", "kinetic_energy_and_motion": "O 64%, S 33%; bends SO₄ groups"}, {"frequency_cm-1": 607, "symmetry": "A′", "area_percent_of_strongest": 5, "kinetic_energy_and_motion": "O 46%, Si 32%, Nb 16%"}, {"frequency_cm-1": 613, "symmetry": "A′", "area_percent_of_strongest": 6, "kinetic_energy_and_motion": "O 61%, S 20%; bends SO₄ groups"}, {"frequency_cm-1": 617, "symmetry": "A″", "area_percent_of_strongest": 6, "kinetic_energy_and_motion": "O 45%, Si 43%; bends SiO₄ groups"}, {"frequency_cm-1": 637, "symmetry": "A′", "area_percent_of_strongest": "<1", "kinetic_energy_and_motion": "O 52%, Si 30%; bends SiO₄ groups"}, {"frequency_cm-1": 650, "symmetry": "A″", "area_percent_of_strongest": "<1", "kinetic_energy_and_motion": "O 51%, Si 32%; bends SiO₄ groups"}, {"frequency_cm-1": 659, "symmetry": "A′", "area_percent_of_strongest": 5, "kinetic_energy_and_motion": "O 66%, S 23%; bends SO₄ groups"}, {"frequency_cm-1": 669, "symmetry": "A″", "area_percent_of_strongest": 2, "kinetic_energy_and_motion": "O 70%, S 23%; bends SO₄ groups"}, {"frequency_cm-1": 873, "symmetry": "A′", "area_percent_of_strongest": 1, "kinetic_energy_and_motion": "O 78%, Si 21%; stretches Si–O antisymmetrically"}, {"frequency_cm-1": 879, "symmetry": "A″", "area_percent_of_strongest": 1, "kinetic_energy_and_motion": "O 70%, Si 30%; stretches Si–O antisymmetrically"}, {"frequency_cm-1": 886, "symmetry": "A′", "area_percent_of_strongest": 3, "kinetic_energy_and_motion": "O 67%, Si 33%; stretches Si–O antisymmetrically"}, {"frequency_cm-1": 890, "symmetry": "A′", "area_percent_of_strongest": 4, "kinetic_energy_and_motion": "O 70%, Si 30%; stretches Si–O antisymmetrically"}, {"frequency_cm-1": 894, "symmetry": "A″", "area_percent_of_strongest": 6, "kinetic_energy_and_motion": "O 70%, Si 30%; stretches Si–O antisymmetrically"}, {"frequency_cm-1": 900, "symmetry": "A′", "area_percent_of_strongest": 3, "kinetic_energy_and_motion": "O 70%, Si 30%; stretches Si–O antisymmetrically"}, {"frequency_cm-1": 900, "symmetry": "A″", "area_percent_of_strongest": 2, "kinetic_energy_and_motion": "O 73%, Si 26%; stretches Si–O antisymmetrically"}, {"frequency_cm-1": 912, "symmetry": "A″", "area_percent_of_strongest": 8, "kinetic_energy_and_motion": "O 74%, Si 26%; stretches Si–O antisymmetrically"}, {"frequency_cm-1": 946, "symmetry": "A′", "area_percent_of_strongest": 5, "kinetic_energy_and_motion": "O 69%, Si 31%; stretches Si–O antisymmetrically"}, {"frequency_cm-1": 987, "symmetry": "A″", "area_percent_of_strongest": 18, "kinetic_energy_and_motion": "O 67%, S 23%; stretches S–O antisymmetrically"}, {"frequency_cm-1": 995, "symmetry": "A′", "area_percent_of_strongest": 12, "kinetic_energy_and_motion": "O 67%, S 27%; stretches S–O antisymmetrically"}, {"frequency_cm-1": 1024, "symmetry": "A″", "area_percent_of_strongest": 4, "kinetic_energy_and_motion": "O 94%; stretches Si–O symmetrically"}, {"frequency_cm-1": 1032, "symmetry": "A′", "area_percent_of_strongest": 5, "kinetic_energy_and_motion": "O 95%; stretches Si–O symmetrically"}, {"frequency_cm-1": 1036, "symmetry": "A″", "area_percent_of_strongest": 1, "kinetic_energy_and_motion": "O 96%; stretches Si–O symmetrically"}, {"frequency_cm-1": 1051, "symmetry": "A″", "area_percent_of_strongest": 9, "kinetic_energy_and_motion": "O 72%, Si 15%; stretches Si–O antisymmetrically"}, {"frequency_cm-1": 1056, "symmetry": "A′", "area_percent_of_strongest": 100, "kinetic_energy_and_motion": "O 90%; stretches Si–O"}, {"frequency_cm-1": 1078, "symmetry": "A′", "area_percent_of_strongest": 23, "kinetic_energy_and_motion": "O 77%, S 16%; stretches Si–O"}, {"frequency_cm-1": 1086, "symmetry": "A″", "area_percent_of_strongest": 4, "kinetic_energy_and_motion": "O 94%; stretches S–O"}, {"frequency_cm-1": 1107, "symmetry": "A′", "area_percent_of_strongest": 3, "kinetic_energy_and_motion": "O 95%; stretches S–O"}, {"frequency_cm-1": 1143, "symmetry": "A″", "area_percent_of_strongest": 8, "kinetic_energy_and_motion": "O 68%, S 27%; stretches S–O antisymmetrically"}, {"frequency_cm-1": 1164, "symmetry": "A′", "area_percent_of_strongest": 10, "kinetic_energy_and_motion": "O 59%, S 39%; stretches S–O antisymmetrically"}, {"frequency_cm-1": 1214, "symmetry": "A″", "area_percent_of_strongest": 4, "kinetic_energy_and_motion": "O 67%, S 22%; stretches S–O antisymmetrically"}, {"frequency_cm-1": 1224, "symmetry": "A′", "area_percent_of_strongest": 7, "kinetic_energy_and_motion": "O 65%, S 30%; stretches S–O antisymmetrically"}, {"frequency_cm-1": 1253, "symmetry": "A″", "area_percent_of_strongest": 2, "kinetic_energy_and_motion": "O 62%, S 33%; stretches S–O antisymmetrically"}], "optical_modes_by_where_symmetry_allows_them": {"Raman and infrared": "49A′ + 50A″"}, "mean_electronic_permittivity": 3.17}, "structure": {"cell": {"a": 15.338, "b": 8.8, "c": 9.1, "beta": 125.23}, "sites": [["Nb", "4a", 0, 0.233, 0], ["Nb", "4a", 0.2248, 0.2521, 0.6648], ["Si", "4a", 0.1117, 0.0326, 0.8315], ["Si", "4a", 0.2487, 0.3897, 0.3346], ["S", "4a", 0.4676, 0.1054, 0.8338], ["O", "4a", 0.0338, 0.1399, 0.8559], ["O", "4a", 0.031, 0.0678, 0.1514], ["O", "4a", 0.0646, 0.3324, 0.4955], ["O", "4a", 0.1374, 0.3239, 0.1627], ["O", "4a", 0.1803, 0.0788, 0.5012], ["O", "4a", 0.1839, 0.1389, 0.7979], ["O", "4a", 0.2534, 0.3614, 0.5148], ["O", "4a", 0.2533, 0.4292, 0.8053], ["O", "4a", 0.3495, 0.3054, 0.3564], ["O", "4a", 0.3775, 0.18, 0.8263], ["O", "4a", 0.4591, 0.0585, 0.3513], ["O", "4a", 0.4604, 0.1354, 0.6701]], "relaxed_in": "r²SCAN", "starting_structure": "a calculated one from the Materials Project"}, "ground_state": {"method": "r²SCAN", "program": "dft", "energy_above_hull_meV_per_atom": 0, "magnetic_order": "none"}, "notes_on_the_results": {"notes": ["Its lines under 50 cm⁻¹ aren't counted among the strongest, in the shares or in the efficiencies. They lie close to the laser's own line, and their areas go nearly as the inverse square of an unsure frequency. As calculated, and in percent of the strongest line above 50 cm⁻¹, those areas are under 1 at 47 and 6 at 48 cm⁻¹.", "In the vibration at 1056 cm⁻¹, with the largest move of an atom taken as 0.1 Å, the first-order changes of length include −0.05 to +0.10 Å for S–O (1.45 to 1.50 Å long, and changing most at 1.47), −0.11 to −0.01 Å for Si–O (1.61 to 1.64 Å long, and changing most at 1.63) and −0.07 to +0.10 Å for Nb–O (1.86 to 2.15 Å long, and changing most at 1.86).", "For the three strongest lines above 50 cm⁻¹, the sites with at least 15% of the kinetic energy are: O1 (22%) and O2 (21%) in the A′ line at 1056 cm⁻¹; O6 (17%) and S (16%) in the A′ line at 1078 cm⁻¹; O9 (20%) in the A′ line at 364 cm⁻¹. An element's sites are numbered in the structure's order.", "Polar modes are given at their transverse frequencies, with only the Raman area that is scattered within about 15 cm⁻¹ of those. Their longitudinal and oblique waves scatter at other frequencies, up to 1268 cm⁻¹, and are left out of the lines, the total and the shares."]}, "run_times": {"this_property": ["r²SCAN DFPT Γ-point phonons, permittivity and Born charges with their ground state (34 atoms, 3×3×3 k-mesh, further k-points of its own for the field's response): 2.9 min on 16 vCPUs (Intel Xeon).", "r²SCAN DFPT Raman tensors and χ⁽²⁾ with their ground state (34 atoms, 2×2×2 k-mesh, further k-points of its own for the field's response): 2.6 min on 16 vCPUs (Intel Xeon).", "Together these used 89 vCPU-minutes."]}}